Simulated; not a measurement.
{"formula": "Mg3Cu4Ga4", "space_group": "Immm", "property": "relaxed structure and formation energy", "method": {"name": "r²SCAN", "program": "dft", "known_error": "On alloys and other crystals with few anions or none in our tests, it missed measured formation enthalpies by 0.05 eV per atom and volumes by 1.5% on average. Its competing phases and elements may have used any of our builds. Put on one zero, their energies agreed within 0.13 meV per atom in nine of ten, but about one magnetic run in fifty ended in another state."}, "notes": ["A learned potential took the relaxation's first steps, and DFT finished it. No distortion of lower symmetry was looked for, except any that an order of spins or orbitals brings, so the crystal may be unstable against one.", "The hull is built from a list of measured and predicted phases of these elements, in the same method. Most of those were relaxed by a learned potential and then loosely by DFT, which in a few left the potential's cell as it was.", "In our tests the cohesive energies of 22 transition metals missed by 0.4 eV per atom on average, and a compound carries its elements' errors in proportion.", "The states at the Fermi level are averaged over about 0.1 eV.", "A label such as Mg1 counts that element's sites, in the structure's order.", "The formation energy is relative to hcp Mg, fcc Cu and α-Ga.", "Our list of phases has no other structure of this formula, so none was compared."], "structure": {"cell": {"a": 3.94, "b": 7.064, "c": 12.665}, "sites": [["Mg", "2a", 0, 0, 0], ["Mg", "4j", 0.5, 0, 0.3819], ["Cu", "4h", 0, 0.1753, 0.5], ["Cu", "4i", 0, 0, 0.2257], ["Ga", "8l", 0, 0.3096, 0.3274]], "relaxed_in": "r²SCAN", "before_relaxation": {"source": "a calculated one from the Alexandria database", "space_group": "Immm", "cell": {"a": 3.885, "b": 7.369, "c": 12.778}, "sites": [["Mg", "2a", 0, 0, 0], ["Mg", "4j", 0.5, 0, 0.3815], ["Cu", "4h", 0, 0.1726, 0.5], ["Cu", "4i", 0, 0, 0.2272], ["Ga", "8l", 0, 0.308, 0.3276]]}}, "values": {"formation_energy_eV_per_atom": -0.114, "energy_above_hull_meV_per_atom": 97, "cohesive_energy_eV_per_atom": 3.03, "band_gap_eV": 0.0, "states_at_fermi_level_per_eV_per_atom": 0.28, "unenhanced_sommerfeld_coefficient_mJ_per_K2_per_mol_of_atoms": 0.66, "density_g_per_cm3": 5.71, "volume_Å3_per_atom": 16.02, "magnetic_order": "none", "dimensions_of_bonding": 3, "is_polar": false, "nearest_neighbours_Å": {"Cu–Ga": 2.38, "Mg–Cu": 2.77}, "neighbours": {"Mg1": "6 Cu (2 at 2.86 and 4 at 3.02 Å) and 8 Ga at 3.24 Å", "Mg2": "6 Cu (4 at 2.77 and 2 at 2.79 Å), 6 Ga (2 at 2.97 and 4 at 3.02 Å) and 1 Mg at 2.99 Å", "Cu1": "2 Ga at 2.38 Å, 1 Cu at 2.48 Å and 6 Mg (4 at 2.77 and 2 at 3.02 Å)", "Cu2": "6 Ga (4 at 2.48 and 2 at 2.54 Å) and 3 Mg (2 at 2.79 and 1 at 2.86 Å)", "Ga": "4 Cu (1 at 2.38, 2 at 2.48 and 1 at 2.54 Å), 3 Ga (1 at 2.69 and 2 at 2.90 Å) and 5 Mg (1 at 2.97, 2 at 3.02 and 2 at 3.24 Å)"}, "lowest_mixture_of_other_formulas": [{"formula": "MgCuGa", "space_group": "Cmcm", "share_of_atoms": 0.614, "formation_energy_eV_per_atom": -0.224, "structure_is_from": "our own calculations"}, {"formula": "Mg2Cu6Ga5", "space_group": "Pm-3", "share_of_atoms": 0.295, "formation_energy_eV_per_atom": -0.191, "structure_is_from": "the Materials Project"}, {"formula": "MgCuGa2", "space_group": "Cmcm", "share_of_atoms": 0.091, "formation_energy_eV_per_atom": -0.187, "structure_is_by_analogy": true}], "energy_above_that_mixture_meV_per_atom": 97}, "notes_on_the_results": {"notes": ["No lower state came from starting with parallel spins."]}, "run_times": {"relaxation_and_ground_state": ["The learned potential PET-MAD, first guess at the structure, which DFT may not use (11 atoms): 14 s on 4 vCPUs (AMD EPYC).", "r²SCAN single point, 5 runs (11 atoms): from 12 s (48 k-points, spin-polarised) to 29 s (540 k-points) on 4 vCPUs, summing to 95 s.", "r²SCAN relaxation, 2 runs (11 atoms, 5 steps): 9 s (240 k-points) and 31 s (540 k-points) on 16 vCPUs.", "r²SCAN single point with band energies (11 atoms, 240 k-points, bands at 210 k-points): 12 s on 16 vCPUs (Intel Xeon).", "Together these used 21 vCPU-minutes."]}}